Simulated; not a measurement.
{"formula": "Sb4As3Se", "space_group": "Pm", "property": "orbital make-up of the electronic states", "method": {"name": "r²SCAN+rVV10, with Löwdin's projections of the states", "program": "our DFT code", "known_error": "In our tests on 61 crystals, our DFT code and VASP agreed within 0.05 eV on a centre and 1 point on a share nine times in ten, but another choice of orbitals often changes a share by 10 to 60% of itself, and typically moves a centre by 0.1 eV, or by 0.3 for an early metal's d and 0.7 for a metal's p."}, "notes": ["Our DFT code projects the states on free atoms' orbitals, made orthogonal by Löwdin's method, and our own script averages over energy, so counts and shares are approximate.", "A shell's centre is the mean energy of the middle 80% of its filled states, over all its element's atoms, and its marks are the means around their 10% and 90% points. Its count includes its share of the bonds, so a formally empty shell has one too.", "Energies are from the Fermi level, and states are counted down to −17 eV. A shell may have gaps between its marks, so its centre is a mean and needn't be a level. Weight in a distant band can pull a mark far out, and the centre too.", "Densities of states are of both spins, and are converged to about 5%, except beside narrow peaks and in dips. Those at the Fermi level are averaged over about 0.1 eV, so beside a steep edge they take in its tail.", "The rest of the states lies in shells that aren't named, such as most elements' outer s, or in no orbital, as between the atoms.", "These states are calculated without spin–orbit coupling, which would split Sb 5p and Se 4p."], "values": {"filled_shells": {"Sb 5s": {"electrons_per_atom": 1.8, "centre_eV": -9.37, "lower_mark_eV": -13.1, "upper_mark_eV": -3.2}, "Sb 5p": {"electrons_per_atom": 2.9, "centre_eV": -3.99, "lower_mark_eV": null, "upper_mark_eV": -1.1}, "As 4s": {"electrons_per_atom": 1.8, "centre_eV": -11.31, "lower_mark_eV": -13.4, "upper_mark_eV": -5.4}, "As 4p": {"electrons_per_atom": 3.5, "centre_eV": -3.89, "lower_mark_eV": -8.7, "upper_mark_eV": -1.5}, "Se 4p": {"electrons_per_atom": 4.3, "centre_eV": -4.02, "lower_mark_eV": -7.4, "upper_mark_eV": -1.7}}, "states_at_the_fermi_level_per_eV_per_atom": 0.36, "mean_states_per_eV_per_atom_in_ranges_from_the_fermi_level": {"−1.5 to 0 eV": 0.28, "−0.3 to 0 eV": 0.28, "0 to 0.3 eV": 0.44, "0 to 1.5 eV": 0.56}, "shares_at_the_fermi_level_percent": {"Sb 5p": 65, "As 4p": 12, "Se 4p": 8, "As 4s": 6, "Sb 5s": 3, "the rest": 6}, "states_at_the_fermi_level_per_eV_per_atom_of_its_element": {"Sb 5s": 0.021, "Sb 5p": 0.47, "As 4s": 0.056, "As 4p": 0.12, "Se 4p": 0.22}}, "structure": {"cell": {"a": 7.256, "b": 4, "c": 7.4, "beta": 107.05}, "sites": [["Sb", "1a", 0, 0, 0], ["Sb", "1a", 0.4799, 0, 0.4805], ["Sb", "1b", 0.0124, 0.5, 0.5008], ["Sb", "1b", 0.5093, 0.5, 0.0069], ["As", "1a", 0.2396, 0, 0.6985], ["As", "1a", 0.7414, 0, 0.2003], ["As", "1b", 0.2497, 0.5, 0.2132], ["Se", "1b", 0.7507, 0.5, 0.705]], "relaxed_in": "r²SCAN+rVV10", "starting_structure": "a calculated one from the Alexandria database"}, "ground_state": {"method": "r²SCAN+rVV10", "program": "our DFT code", "energy_above_hull_meV_per_atom": 76, "magnetic_order": "none"}, "notes_on_the_results": {"notes": ["Part of Sb 5p lies far down, among the s bands, which pull its lower mark down to −10.0 eV, so that isn't given as a value.", "Within 1.5 eV of the Fermi level the density of states, per eV and atom and averaged over about 0.1 eV, is highest (0.62) at +1.05 eV. Within 1.5 eV of the Fermi level it is lowest (0.13) at −0.50 eV."]}, "run_times": {"this_property": ["Our DFT code, r²SCAN+rVV10 single point with density of states (8 atoms, 225 k-points, 1,600-point k-mesh for the density of states): 51 s on 16 vCPUs (AMD EPYC)."]}}